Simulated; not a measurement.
{"formula": "Ge", "space_group": "P6_3/mmc", "property": "point defect", "of": {"defect": "N on Ge's site"}, "method": {"name": "r²SCAN supercell at one k-point, searched from several starting structures in PBEsol, corrected for its size, and set against HSE06's band edges", "program": "VASP 6.6.1, with our DFT code for the band edges and the permittivity, and pydefect 0.10.1 for the correction", "known_error": "Twenty donors' levels were 0.15 eV from measured ones on average, but the seven deeper than 0.1 eV were 0.4 off and the worst 1.4; formation energies were 0.5 eV off for Schottky and Frenkel pairs, nearly all in halides, and a like calculation of neutral oxygen vacancies was 0.8 eV off; those tests had no host whose gap r²SCAN closes."}, "notes": ["N₂ is taken as no richer than at 1000 K and 1 bar, and all else is at 0 K."], "caution": "Some of these results are doubtful; see the notes after them.", "values": {"host_band_gap_eV": 0.39, "stable_charges": [0, -1], "transition_levels": [{"charges": "0/-1", "above_valence_band_eV": 0.12, "below_conduction_band_eV": 0.27}], "formation_energy_with_fermi_level_at_valence_band_top_eV": {"+1": 3.69, "0": 3.47, "-1": 3.59}, "formation_energy_with_fermi_level_in_mid_gap_eV": 3.4, "growth_for_these_energies": {"favours_the_defect": "most", "chemical_potentials_from_elements_at_0_K_eV": {"N": -1.03, "Ge": 0.0}, "in_equilibrium_with": ["the phases into which the crystal would decompose, in its place", "N₂ gas at 1000 K and 1 bar"]}, "unpaired_electrons": {"0": 1, "-1": 0}}, "structure": {"cell": {"a": 3.996, "c": 6.603}, "sites": [["Ge", "4f", "1/3", "2/3", 0.063]], "relaxed_in": "r²SCAN", "starting_structure": "a calculated one from the Materials Project"}, "ground_state": {"method": "r²SCAN", "program": "our DFT code", "energy_above_hull_meV_per_atom": 16, "magnetic_order": "none"}, "notes_on_the_results": {"notes": ["Charges from +1 to −1 were calculated, in a supercell of 48 atoms whose images lie 10.4 Å apart. There, at one mean-value k-point, away from Γ, VASP relaxed ten defect structures with PBEsol, and then, with r²SCAN, the best at each charge that the defect held. A relaxation stops, often at its first step in the second functional, once it is predicted to gain under 4 meV more in the first or 8 meV in the second, and that gain is counted. One that runs out of steps may have up to 50 meV left. The size correction (after Kumagai and Oba) uses a static permittivity of 13.9 to 15.6 by axis, from our DFT code's perturbation theory with r²SCAN. That functional gives this crystal a direct gap of only 0.10 eV, so the permittivity is a rough one, from a coarse k-mesh that avoids the points of high symmetry.", "Aligned by the mean electrostatic potential, HSE06's valence-band top lies 0.11 eV below r²SCAN's, and its conduction-band bottom 0.17 eV above r²SCAN's, whose gap is 0.11 eV with the supercell's settings. Unless it is said below, a deep level stays put while those edges move, so its depth changes by that edge's shift.", "No positive state was found to be stable in the gap (though the crossing (+1/0) lies only 0.22 eV inside the valence band).", "At a charge of 0, with one unpaired electron and 49% of the atoms' spin on four Ge and one N, it has 4 Ge at 2.09 to 2.17 Å, where Ge had 4 Ge at 2.46 Å. At a charge of −1, it has 3 Ge at 1.94 to 1.97 Å, where Ge had 4 Ge at 2.46 Å, and lies 1.0 Å off the site.", "These energies put the crystal 16 meV per atom above its competing phases of other formulas, which is within the functional's error, so it is taken as level with them, which narrows the chemical potentials' range or fixes them.", "At a charge of +1, where it isn't stable, the last carriers may be the band's own, which only so small a cell holds near the defect. Only the nearest neighbours are listed, so longer bonds may be left out.", "The remaining notes are on the crystal's structure and ground state.", "Another structure of this formula, a measured one (COD 9011999) in space group Fd-3m, lies 15 meV per atom below the crystal.", "In r²SCAN, a gap as narrow as this crystal's is often half the real one, or less."]}, "run_times": {"this_property": ["Our DFT code, r²SCAN single point, 2 runs (4 atoms): 5 s (144 k-points) and 12 s (2,890 k-points) on 4 vCPUs (AMD EPYC).", "Our DFT code, HSE06 single point with band energies, 3 runs (4 atoms, 196 k-points): from 17 s (bands at 1 k-point) to 19 s (bands at 3 k-points) on 16 vCPUs (AMD EPYC), summing to 55 s.", "Our DFT code, r²SCAN single point with band energies (4 atoms, 320 k-points, bands at 4 k-points): 4 s on 4 vCPUs (AMD EPYC).", "Our DFT code, r²SCAN DFPT permittivity and Born charges with their ground state (4 atoms, 144 k-points): 2.2 min on 4 vCPUs (AMD EPYC).", "Our DFT code, r²SCAN DFPT Γ-point phonons with their ground state (4 atoms, 144 k-points): 3.0 min on 4 vCPUs (AMD EPYC).", "pydefect, finite-size charge corrections, 9 runs: 2 to 3 s each on 4 vCPUs (AMD EPYC), summing to 19 s.", "Its runs, timed or not, include those on the perfect crystal, and any on an element, but not those behind its hull of competing phases."]}}